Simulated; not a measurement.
{"formula": "RbSb2", "space_group": "C2/m", "property": "self-trapping of a carrier as a small polaron", "of": {"carrier": "hole"}, "method": {"name": "r²SCAN+rVV10 supercell at one k-point, searched from several distortions in PBEsol, with the carrier's self-interaction avoided by taking its energy from an orbital of the distorted, neutral cell and its forces from a run with a twentieth of it", "program": "VASP 6.6.1, with our DFT code for the permittivities", "known_error": "In 34 cases in oxides and halides, of which only three were free holes, it agreed with measurement on whether a carrier traps itself."}, "notes": ["A starting distortion around a single atom was calculated for Sb and Rb.", "The values leave out spin–orbit coupling.", "The remaining notes are on the crystal's structure and ground state.", "Without spin–orbit coupling, a narrow gap in r²SCAN+rVV10 of a compound of Sb, Te, Hg or Tl can be too wide as well as too narrow."], "structure": {"cell": {"a": 13.911, "b": 4.166, "c": 8.592, "beta": 105.25}, "sites": [["Rb", "4i", 0.1637, 0, 0.1993], ["Sb", "4i", 0.0968, 0, 0.6093], ["Sb", "4i", 0.4331, 0, 0.1847]], "relaxed_in": "r²SCAN+rVV10", "starting_structure": "a calculated one from the Materials Project"}, "values": {"trapping_energy_eV": 0.0}, "ground_state": {"method": "r²SCAN+rVV10", "program": "our DFT code", "energy_above_hull_meV_per_atom": 0, "magnetic_order": "none"}, "notes_on_the_results": {"notes": ["The supercell has 48 atoms, and its images lie 12.0 Å apart. In that cell, at one mean-value k-point, away from Γ, VASP relaxed five starting distortions with PBEsol, in which none bound the hole, and then the likeliest of them with r²SCAN+rVV10. In r²SCAN+rVV10, at that k-point, the undistorted cell's highest filled orbital is 89% on Sb and 11% on Rb, counting only what lies within spheres about the atoms.", "No self-trapped hole was found. From the likeliest starting structure it spread too far to count as localised in both functionals, even when the forces that it exerts on the atoms were artificially increased. So the trapping energy is given as 0. A large polaron, wider than the cell, isn't ruled out."]}, "run_times": {"this_property": ["Our DFT code, r²SCAN single point, 2 runs (6 atoms): 6 s (36 k-points) and 29 s (200 k-points) on 4 vCPUs.", "Our DFT code, r²SCAN single point with band energies (6 atoms, 120 k-points, bands at 168 k-points): 10 s on 16 vCPUs (AMD EPYC).", "Our DFT code, r²SCAN single point with band energies (6 atoms, 120 k-points, bands at 35 k-points): 13 s on 4 vCPUs (AMD EPYC).", "Our DFT code, r²SCAN DFPT Γ-point phonons, permittivity and Born charges with their ground state (6 atoms, 120 k-points, 605-point k-mesh for the density and further k-points of its own for the field's response): 52 s on 16 vCPUs (AMD EPYC)."]}}